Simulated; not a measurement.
{"film": "amorphous In–Ga–Zn oxide (In:Ga:Zn = 1:3:2)", "defect": "an oxygen vacancy", "method": "Plane-wave PAW DFT in VASP 6.6.1, with the potentials In_d, Ga_d_GW, Zn, O and H, at 450 eV, in a periodic amorphous cell of about 72 metal atoms, made self-consistent at the one k-point (¼, ¼, ¼). Each run begins with a rough one in PBEsol, which in a charged cell gives a BRMIX warning, as it starts from neutral atoms. Every run is a single point at a structure that r²SCAN relaxed in our DFT code, in a cell that a learned potential had quenched. A defect's structure is a minimum from a search about one site. It needn't be the lowest there, nor its charge the stable one. The cell has one defect for about 100 O, and a uniform background cancels any charge. Its O are matched to the perfect film's by the least movement, which also names any vacant site, and a distance from the defect is from the nearest of that site and its H. r²SCAN and LAK are meta-GGAs, and HSE06 is a screened hybrid. A hyperfine coupling, as ESR or ENDOR sees it, is between the cell's one unpaired electron and a nucleus, with the atoms at rest, scalar relativity and no spin–orbit coupling. It has an isotropic (Fermi contact) part and a dipolar one, and its principal values include both. The core's polarisation is included for O, and left out for the metals. The nuclear g-factors are 5.586 for ¹H, −0.758 for ¹⁷O, 1.231 for ¹¹⁵In, 1.344 for ⁶⁹Ga and 0.350 for ⁶⁷Zn, from PySCF's table. An atom's spin is that within its own sphere, so the atoms' spins add up to less than one, and H's small sphere holds only about 37% of a neutral H atom's. The spread is the share of the atoms over which the spin lies, by the participation ratio of their spins' sizes. The pattern's standard deviation is that in field of all the ESR lines together, resolved splittings included, from the couplings of all the cell's In, Ga and H, taken as those isotopes, over all directions, at a g of 2 and in a much greater field. It isn't one line's width, and where one nucleus gives most of it, ESR may see separate lines. In, Ga and Zn count as bonded to O within 2.65, 2.35 and 2.5 Å, and to H within 2.45, 2.2 and 2.25, and H to O within 1.3.", "film's_making": "The film is modelled by 8 cubic, periodic and stoichiometric cells of 168 atoms, with no surface and no hydrogen of their own. A learned potential cooled each from a melt, at 10 K/ps from 1,900 to 700 K, at no pressure. r²SCAN relaxed the cells to zero pressure, though a cube keeps a shear stress of about 1 GPa, and aged them: it put a vacancy (neutral, and +2) or a proton at each O, or a hydride beside each metal atom, relaxed, undid that and relaxed again, and kept any form that was over 0.04 eV lower with no O–O or metal–metal bond. A wider search can still find lower ones. A sputtered or ALD film isn't made so, and its structure may differ.", "known_errors": "Such a form is almost never the stable one, and many sites have none. Of about 2,100, 99% lay over the mean of the two neighbouring charges in HSE06, and a neutral H atom by 1.7 to 3.2 eV. In eight small radicals in r²SCAN, each element's largest principal values were on average within 3% of those of PySCF with all electrons. In another, whose spin lies in a p orbital of O, r²SCAN's isotropic part there was 50% too large, and HSE06's 4%. At a Zn with spin in its d shell, the core's term that is left out can exceed the isotropic coupling. In six defects' cells in r²SCAN, four k-points moved the largest isotropic coupling by at most 3%, though in three the gap closed, so a larger cell, which wasn't tried, might not hold the electron so. LAK's and HSE06's values are at r²SCAN's structure, and would differ at their own. No second code has repeated a film.", "lab_check": "Against the largest principal values at ten nuclei, of interstitial Zn in ZnSe, H in CaF₂, muonium in MgO and the radicals ZnH, GaO and InO, HSE06's median miss was 5%, with eight within 30%, which passes our bars of 15% and three quarters. r²SCAN's was 5%, and LAK's 6%. But the only Ga and In among them, in GaO and InO, were 46 and 68% too small in HSE06, 30 and 44% in r²SCAN, and 10 and 12% in LAK. We found no measured coupling of a vacancy, or in a film.", "series": "Hyperfine couplings: oxygen vacancies in amorphous In–Ga–Zn oxide (In:Ga:Zn = 1:3:2)", "cell": {"name": "cell 7, site 104", "atoms_with_no_defect": "In12 Ga36 Zn24 O96", "side_Å": 12.93, "film's_density_g/cm³": 5.48}, "charge": "+1", "metals_about_the_vacant_site_in_the_perfect_film": "Ga2Zn", "about_this_form": ["A wider search in r²SCAN has since found a lower form at this site and charge."], "electrons": "one more than O²⁻, OH⁻, H⁻ and H₂ need", "spin's_spread": {"r²SCAN": 0.046, "LAK": 0.048, "HSE06": 0.041}, "atom_with_the_most_spin_in_its_sphere": {"r²SCAN": "Ga 37", "LAK": "Ga 37", "HSE06": "Ga 37"}, "nuclei,_which_are_any_H_and_the_atoms_with_the_most_spin_or_contact_density": [{"nucleus": "⁶⁹Ga of atom 37", "neighbours": "O at 1.82, 1.83 and 1.84 Å; nearest metal Ga at 2.67 Å", "from_the_defect_Å": 1.9, "in_the_perfect_film": "O at 1.84, 1.84, 1.84 and 1.85 Å; nearest metal Ga at 2.85 Å", "moved_from_there_Å": 0.17, "spin_in_s,_p_and_d": {"r²SCAN": "0.055 0.094 0.015", "LAK": "0.055 0.093 0.014", "HSE06": "0.057 0.099 0.016"}, "isotropic_coupling_MHz": {"r²SCAN": 1019, "LAK": 1017, "HSE06": 1045}, "principal_values_MHz": {"r²SCAN": [953, 956, 1147], "LAK": [948, 951, 1153], "HSE06": [977, 979, 1179]}}, {"nucleus": "⁶⁹Ga of atom 32", "neighbours": "O at 1.79, 1.82 and 1.84 Å; nearest metal Ga at 2.67 Å", "from_the_defect_Å": 1.87, "in_the_perfect_film": "O at 1.80, 1.83, 1.84 and 1.85 Å; nearest metal Ga at 2.85 Å", "moved_from_there_Å": 0.21, "spin_in_s,_p_and_d": {"r²SCAN": "0.032 0.076 0.018", "LAK": "0.033 0.074 0.018", "HSE06": "0.035 0.081 0.019"}, "isotropic_coupling_MHz": {"r²SCAN": 589, "LAK": 584, "HSE06": 629}, "principal_values_MHz": {"r²SCAN": [531, 534, 702], "LAK": [523, 527, 703], "HSE06": [568, 572, 747]}}, {"nucleus": "¹⁷O of atom 137", "neighbours_(and_how_many_O_each_metal_has)": "Ga at 1.84 Å (3 O), Ga at 1.92 Å (5 O), Zn at 2.12 Å (4 O), In at 2.58 Å (6 O)", "from_the_defect_Å": 3.24, "in_the_perfect_film": "Ga at 1.84 Å (4 O), Ga at 1.90 Å (5 O), Zn at 2.00 Å (4 O)", "moved_from_there_Å": 0.26, "spin_in_s,_p_and_d": {"r²SCAN": "0.003 0.084 0.000", "LAK": "0.003 0.080 0.000", "HSE06": "0.003 0.083 0.000"}, "isotropic_coupling_MHz": {"r²SCAN": -23.6, "HSE06": -22.2}, "principal_values_MHz": {"r²SCAN": [-6.4, -6.7, -57.5], "LAK": [-12.3, -12.6, -58.3], "HSE06": [-5.4, -5.6, -55.7]}}, {"nucleus": "¹⁷O of atom 166", "neighbours_(and_how_many_O_each_metal_has)": "Ga at 1.82 Å (3 O), Ga at 1.86 Å (4 O), Zn at 1.90 Å (4 O)", "from_the_defect_Å": 3.04, "in_the_perfect_film": "Ga at 1.83 Å (4 O), Ga at 1.84 Å (4 O), Zn at 1.90 Å (4 O)", "moved_from_there_Å": 0.1, "spin_in_s,_p_and_d": {"r²SCAN": "0.003 0.060 0.000", "LAK": "0.004 0.062 0.000", "HSE06": "0.004 0.056 0.000"}, "isotropic_coupling_MHz": {"r²SCAN": -28.3, "LAK": -32.1, "HSE06": -27.2}, "principal_values_MHz": {"r²SCAN": [-15.8, -16.1, -53.1], "LAK": [-20.0, -20.1, -56.1], "HSE06": [-15.4, -15.7, -50.5]}}, {"nucleus": "¹¹⁵In of atom 11", "neighbours": "O at 2.03, 2.03, 2.04 and 2.09 Å; nearest metal Zn at 2.91 Å", "from_the_defect_Å": 4.6, "in_the_perfect_film": "O at 2.02, 2.04, 2.05 and 2.08 Å; nearest metal Zn at 2.87 Å", "moved_from_there_Å": 0.15, "spin_in_s,_p_and_d": {"r²SCAN": "0.001 0.003 0.001", "LAK": "0.001 0.004 0.001", "HSE06": "0.002 0.003 0.001"}, "isotropic_coupling_MHz": {"r²SCAN": 40.0, "LAK": 38.0, "HSE06": 40.3}, "principal_values_MHz": {"r²SCAN": [35.5, 35.7, 48.8], "LAK": [33.4, 33.6, 47.1], "HSE06": [35.9, 36.1, 48.8]}}, {"nucleus": "⁶⁷Zn of atom 53", "neighbours": "O at 1.89, 1.90, 2.12 and 2.19 Å; nearest metal Ga at 2.87 Å", "from_the_defect_Å": 3.87, "in_the_perfect_film": "O at 1.90, 1.92, 2.00 and 2.17 Å; nearest metal Ga at 2.92 Å", "moved_from_there_Å": 0.14, "spin_in_s,_p_and_d": {"r²SCAN": "-0.001 -0.001 0.001", "LAK": "-0.001 -0.001 0.001", "HSE06": "-0.001 -0.001 0.000"}, "isotropic_coupling_MHz": {"r²SCAN": -5.1, "LAK": -5.6, "HSE06": -4.4}, "principal_values_MHz": {"r²SCAN": [-4.9, -5.1, -5.4], "LAK": [-5.4, -5.6, -5.9], "HSE06": [-4.2, -4.4, -4.6]}}], "ESR_pattern's_standard_deviation_mT": {"whole": {"r²SCAN": 47.4, "LAK": 47.3, "HSE06": 49.2}, "without_the_nucleus_that_adds_most": {"r²SCAN": 24.1, "LAK": 23.9, "HSE06": 25.7}}, "run_times": ["r²SCAN single point with spin, and hyperfine couplings, in VASP (167 atoms): 2,110 s on 16 vCPUs (AMD EPYC).", "LAK single point with spin, and hyperfine couplings, in VASP (167 atoms): 1,417 s on 16 vCPUs (AMD EPYC).", "HSE06 single point with spin, and hyperfine couplings, in VASP (167 atoms): 3,684 s on 32 vCPUs (Intel Xeon)."]}